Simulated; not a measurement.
{"formula": "Ta6Mo5Fe", "space_group": "Immm", "property": "magnetic moments under pressure", "method": {"name": "r²SCAN, from cells of slightly less and more volume with the shape and atoms relaxed, at 0 K", "program": "dft", "known_error": "In our tests of r²SCAN on three strongly magnetic metals, the net moment's fall with pressure was within 12% of the measured one in two of them, but three times too small in YFe₂, and in 29 crystals whose d ln m/d ln V was 1 or more, another meta-GGA found no magnetic order in half, and typically differed by a factor of two in the rest."}, "notes": ["The values leave out spin–orbit coupling.", "The remaining notes are on the crystal's structure and ground state.", "r²SCAN puts the magnetic metals Cr, Fe and Co too low in energy beside many of their compounds, so one that has been made can seem unstable, most of all where that element is among its competing phases.", "r²SCAN can give a metal moments that are too large, or that the real one lacks, and can choose the wrong order."], "caution": "The crystal's structure or ground state is in some doubt; see the notes after the results.", "structure": {"cell": {"a": 4.514, "b": 6.388, "c": 13.555}, "sites": [["Ta", "4g", 0, 0.2522, 0], ["Ta", "8l", 0, 0.2489, 0.3347], ["Mo", "2b", 0, 0.5, 0.5], ["Mo", "4i", 0, 0, 0.1666], ["Mo", "4j", 0.5, 0, 0.3352], ["Fe", "2c", 0.5, 0.5, 0]], "relaxed_in": "r²SCAN", "starting_structure": "a calculated one from the Alexandria database"}, "values": {"log_moment_slope_with_log_volume": 5.77, "hydrostatic_bulk_modulus_GPa": 227}, "ground_state": {"method": "r²SCAN", "program": "dft", "energy_above_hull_meV_per_atom": 25, "magnetic_order": "antiferromagnetic", "kind_of_order_is_decided_in_this_method": false}, "notes_on_the_results": {"notes": ["With 2% less and more volume (steps of 0.02 in ln V), and the shape and atoms relaxed, in the same magnetic order, the pressure changes by +4.74 and −4.34 GPa, which is a bulk modulus of 227 GPa. Each 1% of volume changes a by 0.34%, b by 0.34% and c by 0.32%.", "The integral of the spin density's size, which is 0.21 μB per atom, changes by −11.56% when squeezed and by +11.51% when stretched, so d ln m/d ln V is 5.77.", "The remaining notes are on the crystal's structure and ground state.", "The magnetic order is undecided, since the lowest states are too close to rank with confidence.", "A non-collinear magnetic order, of which none was calculated, is likely to be lower."]}, "run_times": {"this_property": ["r²SCAN relaxation in a fixed cell, 7 runs (24 atoms, 240 k-points, spin-polarised): from 85 s (1 step) to 5.2 min (3 steps) on 16 vCPUs (Intel Xeon), summing to 23 min."]}}